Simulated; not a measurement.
{"series": "Core levels after adsorption of the compounds M(NMe2)3 on α-cristobalite SiO₂(101) with 4.9 single silanols per nm²", "what_changes": "the central atom M", "about": "These values are gathered from the members' own records, and the series may have further members that aren't given here. A pair of members is compared in the methods that have both. The methods disagree on it if two put it in opposite orders, each by more than any stated margin, and it's otherwise too close to tell if one is within that margin. Signs are counted likewise. A percentage is null where the mean size is within the margin. Agreement between methods doesn't show that they're right.", "quantities": [{"quantity": "N 1s binding energy from the clean face's vacuum level, in eV", "methods_and_checks": ["Plane-wave PAW DFT in VASP 6.6.1, as the difference of total energies with and without a core hole, corrected on a surface for the hole's periodic images. Each functional takes the same structure, which r²SCAN+rVV10 in our DFT code relaxed, mostly from a learned potential's proposal. Each element's binding energies are tied to one measured line, so the functionals' agreement on their size shows little, and it's their changes between members that test them. The runs have a frozen core, and on our test molecules r²SCAN's 2p shifts of Al, Si, P and S were on average 6 to 7% larger than all-electron PySCF's, by up to 0.6 eV, and some metals' were off by as large a share or more. A small shift whose initial- and final-state parts nearly cancel can be off by a larger one. A member with unlike atoms of an element gives the sort that its note names. Unless the quantity names an element, that atom can be of another element from one member to the next, as the one that binds comes first. Outside metals each face has its own zero, its vacuum level, so a change of binding energy between faces includes that of their potentials, and spectra wouldn't show it as it stands. Members can differ in their site and coverage, and their own records have the known errors."], "members": [{"member": "B(NMe2)3", "note": "1s of N in B(NMe2)3 (which has no bond to the surface), bonded to B and 2 C; its sort is unchecked against measurements", "r²SCAN": 404.5, "HSE06": 404.54, "PBEsol": 404.64}, {"member": "Al(NMe2)3", "note": "1s of N in Al(NMe2)3, bonded to 2 C and Al; the mean of 1 at 403.23 and 2 at 403.56 in r²SCAN; its sort is unchecked against measurements", "r²SCAN": 403.45, "HSE06": 403.49, "PBEsol": 403.61}, {"member": "Ga(NMe2)3", "note": "1s of N in Ga(NMe2)3, bonded to 2 C and Ga; the mean of 1 at 403.65 and 2 at 404.04 in r²SCAN; its sort is unchecked against measurements", "r²SCAN": 403.91, "HSE06": 403.97, "PBEsol": 404.09}], "agreement": {"margin": 0.1, "all methods": {"on_each_member's_sign": {"agree": 3, "disagree": 0}, "on_each_pair's_order": {"agree": 3, "disagree": 0}}, "HSE06 against r²SCAN": {"on_each_member's_sign": {"agree": 3, "disagree": 0}, "on_each_pair's_order": {"agree": 3, "disagree": 0}, "mean_difference": 0.0467, "mean_absolute_difference_as_percent_of_the_mean_size": 0.0, "mean_absolute_difference_in_changes_between_members_as_percent_of_their_mean_size": 1.9}, "PBEsol against r²SCAN": {"on_each_member's_sign": {"agree": 3, "disagree": 0}, "on_each_pair's_order": {"agree": 3, "disagree": 0}, "mean_difference": 0.16, "mean_absolute_difference_as_percent_of_the_mean_size": 0.0, "mean_absolute_difference_in_changes_between_members_as_percent_of_their_mean_size": 3.8}}}, {"quantity": "C 1s binding energy from the clean face's vacuum level, in eV", "methods_and_checks": ["Plane-wave PAW DFT in VASP 6.6.1, as the difference of total energies with and without a core hole, corrected on a surface for the hole's periodic images. Each functional takes the same structure, which r²SCAN+rVV10 in our DFT code relaxed, mostly from a learned potential's proposal. Each element's binding energies are tied to one measured line, so the functionals' agreement on their size shows little, and it's their changes between members that test them. The runs have a frozen core, and on our test molecules r²SCAN's 2p shifts of Al, Si, P and S were on average 6 to 7% larger than all-electron PySCF's, by up to 0.6 eV, and some metals' were off by as large a share or more. A small shift whose initial- and final-state parts nearly cancel can be off by a larger one. A member with unlike atoms of an element gives the sort that its note names. Unless the quantity names an element, that atom can be of another element from one member to the next, as the one that binds comes first. Outside metals each face has its own zero, its vacuum level, so a change of binding energy between faces includes that of their potentials, and spectra wouldn't show it as it stands. Members can differ in their site and coverage, and their own records have the known errors."], "members": [{"member": "B(NMe2)3", "note": "1s of C in B(NMe2)3 (which has no bond to the surface), bonded to 3 H and N; its sort is unchecked against measurements", "r²SCAN": 291.26, "HSE06": 291.28, "PBEsol": 291.21}, {"member": "Al(NMe2)3", "note": "1s of C in Al(NMe2)3, bonded to 3 H and N; its sort is unchecked against measurements", "r²SCAN": 290.84, "HSE06": 290.86, "PBEsol": 290.81}, {"member": "Ga(NMe2)3", "note": "1s of C in Ga(NMe2)3, bonded to 3 H and N; its sort is unchecked against measurements", "r²SCAN": 291.25, "HSE06": 291.28, "PBEsol": 291.24}], "agreement": {"margin": 0.1, "all methods": {"on_each_member's_sign": {"agree": 3, "disagree": 0}, "on_each_pair's_order": {"agree": 2, "disagree": 0, "too_close_to_tell": 1}}, "HSE06 against r²SCAN": {"on_each_member's_sign": {"agree": 3, "disagree": 0}, "on_each_pair's_order": {"agree": 2, "disagree": 0, "too_close_to_tell": 1}, "mean_difference": 0.0233, "mean_absolute_difference_as_percent_of_the_mean_size": 0.0, "mean_absolute_difference_in_changes_between_members_as_percent_of_their_mean_size": 2.4}, "PBEsol against r²SCAN": {"on_each_member's_sign": {"agree": 3, "disagree": 0}, "on_each_pair's_order": {"agree": 2, "disagree": 0, "too_close_to_tell": 1}, "mean_difference": -0.03, "mean_absolute_difference_as_percent_of_the_mean_size": 0.0, "mean_absolute_difference_in_changes_between_members_as_percent_of_their_mean_size": 9.5}}}, {"quantity": "shift of the named atom's line from the free molecule's, in eV", "methods_and_checks": ["Plane-wave PAW DFT in VASP 6.6.1, as the difference of total energies with and without a core hole, corrected on a surface for the hole's periodic images. Each functional takes the same structure, which r²SCAN+rVV10 in our DFT code relaxed, mostly from a learned potential's proposal. Each element's binding energies are tied to one measured line, so the functionals' agreement on their size shows little, and it's their changes between members that test them. The runs have a frozen core, and on our test molecules r²SCAN's 2p shifts of Al, Si, P and S were on average 6 to 7% larger than all-electron PySCF's, by up to 0.6 eV, and some metals' were off by as large a share or more. A small shift whose initial- and final-state parts nearly cancel can be off by a larger one. A member with unlike atoms of an element gives the sort that its note names. Unless the quantity names an element, that atom can be of another element from one member to the next, as the one that binds comes first. Outside metals each face has its own zero, its vacuum level, so a change of binding energy between faces includes that of their potentials, and spectra wouldn't show it as it stands. Members can differ in their site and coverage, and their own records have the known errors."], "members": [{"member": "Al(NMe2)3", "note": "2p3/2 of Al in Al(NMe2)3, bonded to 3 N, and to O of the surface; counted from free Al(NMe2)3's Al bonded to 3 N; its sort is unchecked against measurements", "r²SCAN": 0.5, "HSE06": 0.45, "PBEsol": 0.46}, {"member": "Ga(NMe2)3", "note": "2p3/2 of Ga in Ga(NMe2)3, bonded to 3 N, and to O of the surface; counted from free Ga(NMe2)3's Ga bonded to 3 N; its sort is unchecked against measurements", "r²SCAN": 0.57, "HSE06": 0.56, "PBEsol": 0.55}], "agreement": {"margin": 0.1, "all methods": {"on_each_member's_sign": {"agree": 2, "disagree": 0}, "on_each_pair's_order": {"agree": 0, "disagree": 0, "too_close_to_tell": 1}}, "HSE06 against r²SCAN": {"on_each_member's_sign": {"agree": 2, "disagree": 0}, "on_each_pair's_order": {"agree": 0, "disagree": 0, "too_close_to_tell": 1}, "mean_difference": -0.03, "mean_absolute_difference_as_percent_of_the_mean_size": 5.6, "mean_absolute_difference_in_changes_between_members_as_percent_of_their_mean_size": null}, "PBEsol against r²SCAN": {"on_each_member's_sign": {"agree": 2, "disagree": 0}, "on_each_pair's_order": {"agree": 0, "disagree": 0, "too_close_to_tell": 1}, "mean_difference": -0.03, "mean_absolute_difference_as_percent_of_the_mean_size": 5.6, "mean_absolute_difference_in_changes_between_members_as_percent_of_their_mean_size": null}}}, {"quantity": "shift from the substrate's own line, of a surface atom that the species has changed, in eV", "methods_and_checks": ["Plane-wave PAW DFT in VASP 6.6.1, as the difference of total energies with and without a core hole, corrected on a surface for the hole's periodic images. Each functional takes the same structure, which r²SCAN+rVV10 in our DFT code relaxed, mostly from a learned potential's proposal. Each element's binding energies are tied to one measured line, so the functionals' agreement on their size shows little, and it's their changes between members that test them. The runs have a frozen core, and on our test molecules r²SCAN's 2p shifts of Al, Si, P and S were on average 6 to 7% larger than all-electron PySCF's, by up to 0.6 eV, and some metals' were off by as large a share or more. A small shift whose initial- and final-state parts nearly cancel can be off by a larger one. A member with unlike atoms of an element gives the sort that its note names. Unless the quantity names an element, that atom can be of another element from one member to the next, as the one that binds comes first. Outside metals each face has its own zero, its vacuum level, so a change of binding energy between faces includes that of their potentials, and spectra wouldn't show it as it stands. Members can differ in their site and coverage, and their own records have the known errors."], "members": [{"member": "Al(NMe2)3", "note": "1s of surface O bonded to H and Si, and to Al of the species; its sort is unchecked against measurements", "r²SCAN": 2.0, "HSE06": 2.02, "PBEsol": 1.89}, {"member": "Ga(NMe2)3", "note": "1s of surface O bonded to H and Si, and to Ga of the species; its sort is unchecked against measurements", "r²SCAN": 1.28, "HSE06": 1.3, "PBEsol": 1.2}], "agreement": {"margin": 0.1, "all methods": {"on_each_member's_sign": {"agree": 2, "disagree": 0}, "on_each_pair's_order": {"agree": 1, "disagree": 0}}, "HSE06 against r²SCAN": {"on_each_member's_sign": {"agree": 2, "disagree": 0}, "on_each_pair's_order": {"agree": 1, "disagree": 0}, "mean_difference": 0.02, "mean_absolute_difference_as_percent_of_the_mean_size": 1.2, "mean_absolute_difference_in_changes_between_members_as_percent_of_their_mean_size": 0.0}, "PBEsol against r²SCAN": {"on_each_member's_sign": {"agree": 2, "disagree": 0}, "on_each_pair's_order": {"agree": 1, "disagree": 0}, "mean_difference": -0.095, "mean_absolute_difference_as_percent_of_the_mean_size": 5.8, "mean_absolute_difference_in_changes_between_members_as_percent_of_their_mean_size": 4.2}}}]}